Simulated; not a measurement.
{"material": "ZnO with Na on 8.33% of the cation sites and Ga on 8.33% of the cation sites, stress-free", "wanted": "its permittivity, stiffness and piezoelectric constants", "series": ["ZnO with 4 Na on cation sites and 4 X on cation sites, in a cell of 48 formula units, stress-free: the element X changes", "ZnO with n Na on cation sites and n Ga on cation sites, in a cell of 48 formula units, stress-free: the number n changes"], "method": "Plane-wave PAW DFT in our DFT code, at 0 K, in a neutral periodic cell of 48 formula units, Zn40Na4Ga4O48, with a smooth cutoff centred at 570 eV (510 in HSE06). Structures were searched with the learned potential PET-MAD, and relaxed on the forces of r²SCAN+rVV10. The cations are in one fixed quasi-random arrangement. The cell's a and c are relaxed, and it keeps its hexagonal shape. Values in r²SCAN, PBEsol, LDA and HSE06 are each relaxed again in that functional, on its own lattice. Gaps are between the last filled and the first empty level on four k-points that include Γ, after a search for lower electronic states. Optical permittivities and Born charges are by perturbation theory, on k-points that our DFT code refines. The ions' harmonic response, the stiffness and the Berry phases are by finite differences on a shifted 2×2×2 k-mesh, and in HSE06 on those four points.", "definitions": "Permittivities are relative and at fixed strain, stiffnesses are at fixed field, and piezoelectric constants are the proper ones. All are those of one domain, with no part from moving walls, hopping defects or a change of phase. Axis 3 is c, from a cation to the anion that it bonds along c, and the tensors are averaged about it. d33f = e33/C33 and e31f = e31 − e33·C13/C33 are a clamped film's, kt² = e33²/(e33² + ε₀·ε33·C33), and the sound speed is the longitudinal one at open circuit. The effective polar frequency is that at which one vibration with all the Born charges' strength would give the ions' part of the permittivity. The shifts are means along axis 3, for a field or a strain along it, and linearity is tested only there. Coordinations are Hoppe's effective ones.", "known_errors": ["Mean errors of r²SCAN+rVV10 against measurements at room temperature, with marks that were set beforehand: undoped wurtzites' stiffness, 5% on 15 values (mark 10%); undoped wurtzites' piezoelectric constants, 17% on 6 values (mark 20%); undoped wurtzites' static permittivity, 8% on 5 values (mark 15%); d33 in wurtzite alloys other than AlScN, 57% on 4 values (mark 30%), which misses; their gain in d33, 37% on 6 changes with doping (mark 50%); wurtzites' optical permittivity, 12% on 11 values (mark 10%) and 37% on 5 changes with doping (mark 50%), which misses.", "For ZnO and its alloys alone, the sizes were off by these amounts: static permittivity +12 to +18% (2 values); constants e +9 to +43% (3 values); constants d +71 to +122% (2 values); stiffness −19 to +14% (5 values); optical permittivity +13 to +20% (7 values).", "Most alloys' measured values are films' or resonators', and laboratories differ by up to about half, so that error may not all be the method's. Strained films, GaN's piezoelectric constants and hosts other than AlN, GaN and ZnO weren't checked against measurements.", "Against denser k-meshes, in three alloys, the semilocal permittivities, stiffnesses and e33 moved by 0.2% at most, and the shears' e by under 2%.", "In 8 polar cells VASP, along our DFT code's patterns of shifts, differed on average by 12.6% in the ions' part of ε33, 1.2% in e33 and 0.3% in C33.", "In 12 nitride alloys, the standard deviation between two or three quasi-random arrangements was 0 to 8% in e33, 1 to 12% in d33f and 0 to 5% in ε33."], "doubts": ["Some of these results are doubtful; see the notes after them."], "phases": {"wurtzite": {"static_permittivity_33": {"r²SCAN+rVV10": 9.68, "r²SCAN": 9.76, "PBEsol": 10.95, "LDA": 10.34, "HSE06": 9.24}, "static_permittivity_11": {"r²SCAN+rVV10": 8.76, "r²SCAN": 8.87, "PBEsol": 10.03, "LDA": 9.4, "HSE06": 8.29}, "optical_permittivity_33": {"r²SCAN+rVV10": 4.27, "r²SCAN": 4.22, "PBEsol": 5.08, "LDA": 4.92, "HSE06": 3.65}, "optical_permittivity_11": {"r²SCAN+rVV10": 4.23, "r²SCAN": 4.18, "PBEsol": 5.1, "LDA": 4.92, "HSE06": 3.6}, "e33_C_per_m2": {"r²SCAN+rVV10": 1.35, "r²SCAN": 1.26, "PBEsol": 1.26, "LDA": 1.38, "HSE06": 1.13}, "e31_C_per_m2": {"r²SCAN+rVV10": -0.6, "r²SCAN": -0.56, "PBEsol": -0.56, "LDA": -0.61, "HSE06": -0.5}, "e15_C_per_m2": {"r²SCAN+rVV10": -0.49, "r²SCAN": -0.46, "PBEsol": -0.46, "LDA": -0.5, "HSE06": -0.4}, "d33_pm_per_V": {"r²SCAN+rVV10": 15.1, "r²SCAN": 13.5, "PBEsol": 13.8, "LDA": 14.3, "HSE06": 11.2}, "d31_pm_per_V": {"r²SCAN+rVV10": -6.9, "r²SCAN": -6.2, "PBEsol": -6.4, "LDA": -6.6, "HSE06": -5.1}, "d15_pm_per_V": {"r²SCAN+rVV10": -14.0, "r²SCAN": -12.6, "PBEsol": -13.2, "LDA": -13.7, "HSE06": -9.9}, "d33f_pm_per_V": {"r²SCAN+rVV10": 7.24, "r²SCAN": 6.78, "PBEsol": 6.97, "LDA": 6.98, "HSE06": 6.1}, "e31f_C_per_m2": {"r²SCAN+rVV10": -1.36, "r²SCAN": -1.24, "PBEsol": -1.24, "LDA": -1.37, "HSE06": -1.07}, "thickness_coupling_kt2_percent": {"r²SCAN+rVV10": 10.3, "r²SCAN": 9.0, "PBEsol": 8.3, "LDA": 9.5, "HSE06": 7.8}, "C33_GPa": {"r²SCAN+rVV10": 187, "r²SCAN": 186, "PBEsol": 181, "LDA": 198, "HSE06": 185}, "C11_GPa": {"r²SCAN+rVV10": 194, "r²SCAN": 192, "PBEsol": 185, "LDA": 203, "HSE06": 194}, "C12_GPa": {"r²SCAN+rVV10": 121, "r²SCAN": 115, "PBEsol": 111, "LDA": 125, "HSE06": 108}, "C13_GPa": {"r²SCAN+rVV10": 105, "r²SCAN": 100, "PBEsol": 97, "LDA": 110, "HSE06": 93}, "C44_GPa": {"r²SCAN+rVV10": 35, "r²SCAN": 37, "PBEsol": 35, "LDA": 36, "HSE06": 41}, "sound_speed_along_c_km_per_s": {"r²SCAN+rVV10": 6.18, "r²SCAN": 6.15, "PBEsol": 6.04, "LDA": 6.24, "HSE06": 6.13}, "gap_eV": {"r²SCAN+rVV10": 1.01, "r²SCAN": 1.05, "PBEsol": 0.55, "LDA": 0.61, "HSE06": 2.28}, "lattice_constants_A": {"r²SCAN+rVV10": [3.249, 5.21], "r²SCAN": [3.259, 5.228], "PBEsol": [3.255, 5.231], "LDA": [3.212, 5.166], "HSE06": [3.272, 5.243]}, "what_explains_them_in_r²SCAN+rVV10": {"c_over_a": 1.604, "mean_u": 0.3821, "least_and_most_buckling_of_a_column_A": [0.47, 0.68], "volume_per_cation_site_A3": 23.82, "density_g_per_cm3": 5.453, "by_element": {"Zn": {"coordination": 3.9, "bond_A": 1.963, "bader_charge_e": 1.29, "born_charge_11_33_e": [2.07, 2.1], "shift_against_O_pm_per_MV_per_cm": 0.37, "shift_against_O_pm_per_percent_of_strain": 1.38}, "Na": {"coordination": 4.0, "bond_A": 2.189, "bader_charge_e": 0.85, "born_charge_11_33_e": [1.0, 1.06], "shift_against_O_pm_per_MV_per_cm": 0.08, "shift_against_O_pm_per_percent_of_strain": 1.49}, "Ga": {"coordination": 4.0, "bond_A": 1.871, "bader_charge_e": 1.91, "born_charge_11_33_e": [2.8, 2.79], "shift_against_O_pm_per_MV_per_cm": 0.34, "shift_against_O_pm_per_percent_of_strain": 1.41}, "O": {"coordination": 3.8, "bond_A": 1.96, "bader_charge_e": -1.3, "born_charge_11_33_e": [-2.04, -2.07]}}, "effective_polar_frequency_11_33_per_cm": [390, 362], "ions'_part_of_the_permittivity_33": {"linear": 5.4, "between fields of ±1 MV/cm": 5.4}, "with_the_ions_clamped": {"e33_C_per_m2": -0.58, "C33_GPa": 297}, "ions'_part_of_e33_C_per_m2": {"linear": 1.93, "between strains of ±0.5%": 1.93}}}}, "changes": {"from": "ZnO, stress-free", "the wurtzite phase's static permittivity along c": {"r²SCAN+rVV10": 0.16, "r²SCAN": 0.11, "PBEsol": 0.09, "LDA": 0.23, "HSE06": 0.2, "methods_agree_on_the_sign": "yes"}, "the wurtzite phase's e33, in C/m²": {"r²SCAN+rVV10": 0.02, "r²SCAN": 0.0, "PBEsol": 0.01, "LDA": 0.06, "HSE06": -0.03, "methods_agree_on_the_sign": "no"}, "the wurtzite phase's d33 with its plane clamped, in pm/V": {"r²SCAN+rVV10": 1.29, "r²SCAN": 1.07, "PBEsol": 1.22, "LDA": 1.47, "HSE06": 0.8, "methods_agree_on_the_sign": "yes"}, "the wurtzite phase's thickness coupling kt², in %": {"r²SCAN+rVV10": 1.7, "r²SCAN": 1.2, "PBEsol": 1.4, "LDA": 2.0, "HSE06": 0.7, "methods_agree_on_the_sign": "yes"}, "the wurtzite phase's C33, in GPa": {"r²SCAN+rVV10": -36, "r²SCAN": -35, "PBEsol": -36, "LDA": -41, "HSE06": -34, "methods_agree_on_the_sign": "yes"}}, "r²SCAN+rVV10_structure_of_the_wurtzite_phase": {"cell_A": [[9.747, 0.0, 0.0], [0.0, 11.255, 0.0], [0.0, 0.0, 10.42]], "fractional_positions": {"Zn": "0.9982 0.0007 0.9974; 0.1670 0.2476 0.9952; 0.0010 0.1648 0.2493; 0.1632 0.4104 0.2518; 0.0017 0.9997 0.5000; 0.1666 0.2488 0.5035; 0.9988 0.1668 0.7505; 0.1688 0.4156 0.7470; 0.0042 0.4992 0.9970; 0.1660 0.7541 0.9983; 0.9997 0.6675 0.2529; 0.1668 0.9211 0.2487; 0.9978 0.5013 0.5083; 0.1589 0.7530 0.5041; 0.0002 0.6670 0.7532; 0.1638 0.9176 0.7511; 0.3349 0.9989 0.9910; 0.5008 0.2488 0.9998; 0.3320 0.1654 0.2452; 0.4983 0.4126 0.2433; 0.4971 0.2492 0.4988; 0.3353 0.1639 0.7488; 0.3285 0.4976 0.0043; 0.5010 0.7479 0.9950; 0.5024 0.9246 0.2482; 0.5034 0.7525 0.5032; 0.5003 0.9163 0.7497; 0.8329 0.2515 0.9964; 0.6658 0.1636 0.2513; 0.6648 0.9990 0.5010; 0.8330 0.2455 0.5027; 0.6648 0.1676 0.7462; 0.8339 0.4158 0.7533; 0.6684 0.4989 0.9954; 0.8351 0.7507 0.9954; 0.8328 0.9204 0.2540; 0.6657 0.4987 0.5064; 0.8359 0.7526 0.5043; 0.6702 0.6680 0.7505; 0.8356 0.9168 0.7476", "Na": "0.3337 0.0034 0.4995; 0.4995 0.4152 0.7602; 0.3333 0.6700 0.7606; 0.6692 0.0032 0.9893", "Ga": "0.3322 0.6650 0.2464; 0.3307 0.4983 0.4969; 0.8359 0.4163 0.2528; 0.6698 0.6665 0.2544", "O": "0.9977 0.0005 0.1886; 0.1631 0.2511 0.1857; 0.0000 0.1693 0.4376; 0.1680 0.4236 0.4397; 0.9993 0.0043 0.6878; 0.1651 0.2489 0.6915; 0.9982 0.1684 0.9417; 0.1674 0.4156 0.9394; 0.9919 0.4962 0.1945; 0.1731 0.7438 0.1980; 0.9960 0.6620 0.4386; 0.1514 0.9080 0.4304; 0.0001 0.4992 0.6939; 0.1510 0.7567 0.6866; 0.0028 0.6642 0.9468; 0.1641 0.9170 0.9449; 0.3337 0.9983 0.1861; 0.5025 0.2493 0.1924; 0.3299 0.1886 0.4274; 0.4938 0.4272 0.4361; 0.3310 0.9976 0.7095; 0.4983 0.2370 0.6810; 0.3340 0.1684 0.9426; 0.4986 0.4204 0.9767; 0.3282 0.5045 0.2038; 0.5029 0.7340 0.2006; 0.3328 0.6583 0.4299; 0.5146 0.9066 0.4303; 0.3205 0.4963 0.6681; 0.5165 0.7540 0.6839; 0.3309 0.6642 0.9765; 0.4882 0.9053 0.9381; 0.6704 0.0008 0.1988; 0.8329 0.2615 0.1936; 0.6672 0.1690 0.4399; 0.8337 0.4160 0.4313; 0.6698 0.0002 0.6904; 0.8355 0.2526 0.6887; 0.6677 0.1881 0.9313; 0.8366 0.4204 0.9451; 0.6786 0.5045 0.2016; 0.8248 0.7444 0.1938; 0.6708 0.6629 0.4311; 0.8340 0.9158 0.4419; 0.6828 0.5065 0.6868; 0.8361 0.7494 0.6900; 0.6689 0.6647 0.9453; 0.8508 0.9070 0.9327"}}, "notes_on_the_results": {"doubts": ["In PBEsol the wurtzite phase's gap is under 0.6 eV, where a functional's error in the gap can weigh heavily on the responses."]}, "run_times": ["one phase's search with PET-MAD, and its r²SCAN+rVV10 relaxations in our DFT code, 2 runs (96 atoms): 141 to 147 s each on 8 vCPUs (Intel Xeon).", "r²SCAN+rVV10 relaxations and responses to fields and strains, for 1 phase, in our DFT code (96 atoms): 4,261 s on 16 vCPUs (Intel Xeon).", "the phases relaxed again in r²SCAN, in our DFT code, with steps from PET-MAD (96 atoms): 33 s on 8 vCPUs (AMD EPYC).", "r²SCAN relaxations and responses to fields and strains, for 1 phase, in our DFT code (96 atoms): 5,194 s on 16 vCPUs (Intel Xeon).", "the phases relaxed again in PBEsol, in our DFT code, with steps from PET-MAD (96 atoms): 100 s on 8 vCPUs (Intel Xeon).", "PBEsol relaxations and responses to fields and strains, for 1 phase, in our DFT code (96 atoms): 3,859 s on 16 vCPUs (Intel Xeon).", "the phases relaxed again in LDA, in our DFT code, with steps from PET-MAD (96 atoms): 72 s on 8 vCPUs (Intel Xeon).", "LDA relaxations and responses to fields and strains, for 1 phase, in our DFT code (96 atoms): 2,205 s on 16 vCPUs (Intel Xeon).", "HSE06 relaxations and responses to fields and strains, for 1 phase, in our DFT code (96 atoms): 14,255 s on 16 vCPUs (Intel Xeon)."]}